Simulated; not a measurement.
{"formula": "Ca2Br3Cl", "space_group": "P-3m1", "property": "effective masses", "method": {"name": "r²SCAN+rVV10 without spin–orbit coupling or phonons, as the bare bands' conductivity masses, averaged over each edge's carriers at 300 K", "program": "The DFT code and BoltzTraP2 26.3.1", "known_error": "In our tests against HSE06 with spin–orbit coupling, r²SCAN's mean masses were 8% off for the electrons of 12 semiconductors and 13% off for the holes of nine, which were mostly too light."}, "notes": ["A carrier's mass is the harmonic mean over directions.", "The distance to the next band is the least at one k-point, among the states within 0.1 eV of the edge.", "The remaining notes are on the crystal's structure and ground state.", "The gap of a halide in r²SCAN+rVV10 is typically 25 to 35% too narrow, by our tests."], "structure": {"cell": {"a": 8.359, "c": 6.191}, "sites": [["Ca", "1a", 0, 0, 0], ["Ca", "3e", 0.5, 0, 0], ["Br", "6i", 0.1664, 0.8336, 0.2561], ["Cl", "2d", "1/3", "2/3", 0.7841]], "relaxed_in": "r²SCAN+rVV10", "starting_structure": "a calculated one from the Alexandria database"}, "values": {"electron_mass_mₑ": 1.0, "electron_masses_by_direction_mₑ": {"in the ab plane": 0.82, "along c": 2.2}, "electron_density_of_states_mass_mₑ": 1.9, "effective_density_of_conduction_states_at_300_K_per_cm3": 6.6e+19, "conduction_bottom_at": "Γ", "distance_to_the_next_conduction_band_eV": 0.0, "hole_mass_mₑ": 1.4, "hole_masses_by_direction_mₑ": {"in the ab plane": 3.0, "along c": 0.66}, "hole_density_of_states_mass_mₑ": 1.8, "effective_density_of_valence_states_at_300_K_per_cm3": 6e+19, "valence_top_at": "Γ", "distance_to_the_next_valence_band_eV": 0.27}, "ground_state": {"method": "r²SCAN+rVV10", "program": "dft", "energy_above_hull_meV_per_atom": 12, "magnetic_order": "none"}, "notes_on_the_results": {"notes": ["Two bands meet at the conduction bottom, to within 5 meV."]}, "run_times": {"this_property": ["r²SCAN+rVV10 single point with band energies (12 atoms, 36 k-points, bands at 26 k-points): 16 s on 4 vCPUs (Intel Xeon).", "r²SCAN+rVV10 single point with band energies, 4 runs (12 atoms, 36 k-points): from 9 s (bands at 157 k-points) to 24 s (bands at 320 k-points) on 16 vCPUs (Intel Xeon), summing to 62 s.", "BoltzTraP2, band interpolation and Boltzmann transport (12 atoms, 8 bands, 300 irreducible k-points): 5 s on 4 vCPUs (AMD EPYC).", "Together these used 18 vCPU-minutes."]}}